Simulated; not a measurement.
{"property": "hyperfine couplings of a paramagnetic defect, as ESR and ENDOR would see them", "host": "α-quartz SiO₂", "formula": "SiO2", "defect": "Y on a site of Si", "symbol": "Y_Si", "charge": 0, "spin_S": "1/2", "method": "Every coupling is calculated by DFT, and not measured, in the plane-wave PAW program VASP 6.6.1 (a patched build), with the tensors as in Szász, Hornos, Marsman and Gali (Phys. Rev. B 88, 075202). Each is under its method's name: the screened hybrid HSE06; DD-PBE0, an unscreened hybrid with a share of 1/ε∞ = 0.417 of exact exchange (with ε∞ from r²SCAN in our DFT code); the meta-GGA r²SCAN; or the GGA PBEsol. With less exact exchange a trapped carrier tends to spread further. The cell has 144 sites, on r²SCAN's lattice from our DFT code, with the Γ point alone, a cutoff of 400 eV and the PAW files O, Si_GW and Y_sv. The starting structure and the spin came from an earlier search over sites, shapes and spins, in r²SCAN and HSE06 in our DFT code. HSE06 relaxed it at that spin, aiming at forces under 0.05 eV/Å. Each method was then made self-consistent at that one structure and spin, from HSE06's orbitals. The contact term includes VASP's perturbative term for the core's polarisation at O, which VASP finds with a GGA's potential in every method. It leaves out the frozen core's polarisation at Si and Y. The calculation is scalar-relativistic, with no spin–orbit coupling, and so has no g shift and no orbital term. It has no vibrations either. Nuclear spins, moments and abundances are from EasySpin's table, after Stone (IAEA INDC(NDS)-0658 and 0650).", "lab_check": "For nuclei other than transition-metal guests' own, the method passed its check against 73 measured couplings of 45 centres: HSE06's median error in a coupling's size was 7%, with 65 within 30%. DD-PBE0's was 7%, r²SCAN's 10% and PBEsol's 19%. HSE06's median error in 16 measured quadrupole couplings' sizes was 8%, and 58 of 71 centres had the point group of their source's model. Signs weren't checked, and many of the measured values were read from abstracts or from others' tables. Another 8 measured centres have no finished calculation.", "known_error": "In tests in HSE06 on a few centres, the largest coupling of the atom with the most spin changed by up to 7% in a cell twice as large (5 centres, in SiC, AlN, Si₃N₄ and HfO₂), by up to 3% with a higher cutoff and finer grids (9 centres), and by under 1% when relaxed further (10). In the first two of those tests, weaker couplings changed by up to 11% and 6%. All of those were at the Γ point. For five more centres in smaller cells of InGaZnO₄, In₂O₃ and ZnO, three of them at a mean-value point, the higher cutoff and finer grids changed none by over 4%. In narrower gaps the spin reaches further, and the errors are larger: for Se⁺ in Si, in PBEsol, 512 sites on a mesh changed the nearest Si's coupling by about 20%, and a weaker one by over a factor of two. Each PAW file was tested on a few small radicals or free ions, against all-electron X2C in PySCF in the same functional, with the coupling's operator by our own code. Each isotope below has VASP's error in a for the worst test with s-like spin, and for the worst with pure p or d spin, whose a comes from polarisation alone, where there was such a test. Those errors are percentages of the all-electron HSE06 value, and a positive one lies on the side away from zero. With p or d spin, much of r²SCAN's and PBEsol's difference from HSE06 in a is this error in the core's treatment, so b and the atoms' spins compare the functionals more fairly. The field gradients weren't tested in that way. Quadrupole couplings of B, Zn, Ga, Ge and In may be somewhat off. Searching 47 defects again, with three times the random moves, found a state that was over 0.1 eV lower at 5 of their 154 stable charges (3%), all in oxides.", "definitions": "Couplings are for H = S·A·I, with the state's whole spin S, and include the sign of the isotope's magnetic moment. The isotropic part a is the contact term. The axial part b is half of the dipolar principal value of largest size, so an axial tensor has a + 2b along its axis and a − b across it. At g = 2, 28.0 MHz splits a line by 1 mT. Vzz is the electric field gradient's principal value of largest size, and η is |Vxx − Vyy|/|Vzz|. In the methods other than HSE06, b and Vzz are from the principal values whose axes lie nearest to HSE06's. An atom's spin is the net spin, in electrons, of all the space that is nearer to it than to any other atom, so a vacancy's is shared among its neighbours. The parts by angular momentum are those within its PAW sphere, which misses much of a diffuse orbital and can take in some of a neighbour's. Places are in Å from the defect's middle. They and the axes are in the Cartesian frame of the primitive cell below. A small v is a vacancy.", "structure_in_HSE06": {"in_words": "One Y lies between the sites, with 6 O at 2.02 to 2.88 Å. A 4-fold site of Si is empty, 1.10 Å from the Y.", "atoms_as_element_x_y_z_spin": ["Y -0.46 -0.10 0.29 0.00", "O 1.32 0.64 -1.45 0.91", "O 1.38 -0.55 1.12 0.03", "O -1.00 -1.20 -1.30 0.01", "O -0.64 1.95 0.21 0.00"]}, "spin_on_all_atoms_by_element": {"HSE06": {"O": 1.01, "Si": 0.0, "Y": -0.01}, "DD-PBE0": {"O": 1.01, "Si": 0.0, "Y": 0.0}, "r²SCAN": {"O": 1.01, "Si": -0.01, "Y": -0.01}, "PBEsol": {"O": 1.01, "Si": 0.0, "Y": -0.01}}, "isotopes": {"⁸⁹Y": {"I": "1/2", "γ/2π_MHz/T": -2.095, "natural_abundance_percent": 100.0, "tests_on_radicals": {"with pure d spin": "none", "with s-like spin": {"all_electron_a_in_HSE06_MHz": -782, "VASP's_error_percent": {"HSE06": 3, "r²SCAN": 4, "PBEsol": 3}}, "VASP's_error_in_b_in_HSE06_percent": 8}}, "¹⁷O": {"I": "5/2", "γ/2π_MHz/T": -5.774, "Q_barn": -0.0256, "natural_abundance_percent": 0.038, "tests_on_radicals": {"with s-like spin": {"all_electron_a_in_HSE06_MHz": -275, "VASP's_error_percent": {"HSE06": 3, "r²SCAN": 15, "PBEsol": 6}}, "with pure p spin": {"all_electron_a_in_HSE06_MHz": -58.8, "VASP's_error_percent": {"HSE06": 5, "r²SCAN": 69, "PBEsol": 19}}, "VASP's_error_in_b_in_HSE06_percent": 2}}, "²⁹Si": {"I": "1/2", "γ/2π_MHz/T": -8.465, "natural_abundance_percent": 4.6832, "tests_on_radicals": {"with s-like spin": {"all_electron_a_in_HSE06_MHz": -416, "VASP's_error_percent": {"HSE06": 1, "r²SCAN": -5, "PBEsol": 2}}, "with pure p spin": {"all_electron_a_in_HSE06_MHz": -145, "VASP's_error_percent": {"HSE06": 3, "r²SCAN": -15, "PBEsol": 8}}, "VASP's_error_in_b_in_HSE06_percent": -1}}}, "about_the_shells": "No symmetry was imposed on the runs. The approximate point group has those of the crystal's operations that keep the nearby atoms within 0.07 Å (0.2 Å in a flexible network, if its bonds match), and the main spins and their couplings within 15%, in HSE06 or on a mesh if one was run. Spins and tensors are averaged over it, since the supercell and its k-point often have less symmetry than the defect. Where they split like nuclei by more than that, the group found is too low. A shell is the nuclei of one element that lie about as far from the defect's middle and whose principal values match within about 5% of the largest, by symmetry or by chance. Its values are their mean, and its place, neighbours and axis are those of one of them. Only the defect's own atoms, those with the most spin and the most strongly coupled are given, and none that lies nearly as close to the defect's image in the next cell. The values are for one frozen structure, whose spin can be gathered on fewer atoms than ESR finds. A real centre that hops or tunnels between like distortions shows their average, and one on another of the host's sites may differ.", "approximate_point_group": "C1", "shells": [{"nucleus": "⁸⁹Y", "count": 1, "role": "the defect's own", "place_Å": "-0.46 -0.10 0.29", "from_the_nearest_atom_with_the_most_spin_Å": 2.59, "neighbours": "6 O at 2.02 to 2.88 Å", "spin_on_each_atom": {"HSE06": -0.005, "DD-PBE0": -0.004, "r²SCAN": -0.006, "PBEsol": -0.005}, "spin_in_its_sphere_in_HSE06": {"s": -0.001, "p": -0.002, "d": -0.005}, "isotropic_a_MHz": {"HSE06": 3.2, "DD-PBE0": 3.13, "r²SCAN": 3.65, "PBEsol": 4.09}, "axial_b_MHz": {"HSE06": -0.03, "DD-PBE0": -0.02, "r²SCAN": 0.05, "PBEsol": -0.01}, "principal_values_in_HSE06_MHz": [3.24, 3.21, 3.14]}, {"nucleus": "¹⁷O", "count": 1, "role": "the one with the most spin in HSE06", "place_Å": "1.32 0.64 -1.45", "neighbours": "1 Si at 1.67 Å and 1 Y at 2.59 Å", "spin_on_each_atom": {"HSE06": 0.91, "DD-PBE0": 0.945, "r²SCAN": 0.855, "PBEsol": 0.734}, "spin_in_its_sphere_in_HSE06": {"s": 0.012, "p": 0.711}, "isotropic_a_MHz": {"HSE06": -44.2, "DD-PBE0": -55.1, "r²SCAN": -95.6, "PBEsol": -24.1}, "core's_part_of_a_in_HSE06_MHz": 112, "axial_b_MHz": {"HSE06": -133, "DD-PBE0": -137, "r²SCAN": -127, "PBEsol": -107}, "principal_values_in_HSE06_MHz": [-311, 89.7, 88.7], "axis_of_b_in_HSE06": "0.66 -0.04 0.75", "quadrupole_coupling_eQVzz/h_MHz": {"HSE06": -15.2, "DD-PBE0": -15.8, "r²SCAN": -14.3, "PBEsol": -11.6}, "η_in_HSE06": 0.54}, {"nucleus": "²⁹Si", "count": 1, "place_Å": "1.92 2.08 -2.06", "from_the_nearest_atom_with_the_most_spin_Å": 1.67, "neighbours": "4 O at 1.60 to 1.67 Å", "spin_on_each_atom": {"HSE06": -0.003, "DD-PBE0": -0.003, "r²SCAN": -0.007, "PBEsol": -0.004}, "spin_in_its_sphere_in_HSE06": {"s": -0.004, "p": -0.009, "d": 0.003}, "isotropic_a_MHz": {"HSE06": 38.7, "DD-PBE0": 40.8, "r²SCAN": 39.4, "PBEsol": 34.3}, "axial_b_MHz": {"HSE06": -0.91, "DD-PBE0": -0.75, "r²SCAN": -0.76, "PBEsol": -0.85}, "principal_values_in_HSE06_MHz": [39.8, 39.4, 36.9], "axis_of_b_in_HSE06": "0.39 0.89 -0.24"}, {"nucleus": "¹⁷O", "count": 1, "place_Å": "0.88 2.50 -3.21", "from_the_nearest_atom_with_the_most_spin_Å": 2.6, "neighbours": "2 Si at 1.60 to 1.61 Å", "spin_on_each_atom": {"HSE06": 0.045, "DD-PBE0": 0.033, "r²SCAN": 0.058, "PBEsol": 0.073}, "spin_in_its_sphere_in_HSE06": {"s": 0.001, "p": 0.042}, "isotropic_a_MHz": {"HSE06": -2.29, "DD-PBE0": -3.97, "r²SCAN": -4.79, "PBEsol": -0.15}, "core's_part_of_a_in_HSE06_MHz": 7.09, "axial_b_MHz": {"HSE06": -8.81, "DD-PBE0": -6.85, "r²SCAN": -10.8, "PBEsol": -12.5}, "principal_values_in_HSE06_MHz": [-19.9, 6.54, 6.5], "axis_of_b_in_HSE06": "0.12 0.88 -0.46", "quadrupole_coupling_eQVzz/h_MHz": {"HSE06": -5.25, "DD-PBE0": -5.44, "r²SCAN": -4.89, "PBEsol": -4.74}, "η_in_HSE06": 0.45}, {"nucleus": "¹⁷O", "count": 1, "place_Å": "1.38 -0.55 1.12", "from_the_nearest_atom_with_the_most_spin_Å": 2.83, "neighbours": "1 Si at 1.58 Å and 1 Y at 2.07 Å", "spin_on_each_atom": {"HSE06": 0.026, "DD-PBE0": 0.014, "r²SCAN": 0.05, "PBEsol": 0.093}, "spin_in_its_sphere_in_HSE06": {"s": 0.001, "p": 0.023}, "isotropic_a_MHz": {"HSE06": -9.13, "DD-PBE0": -7.72, "r²SCAN": -14.1, "PBEsol": -11.3}, "core's_part_of_a_in_HSE06_MHz": 3.66, "axial_b_MHz": {"HSE06": -4.72, "DD-PBE0": -2.83, "r²SCAN": -8.44, "PBEsol": -14.3}, "principal_values_in_HSE06_MHz": [-18.6, -4.5, -4.33], "axis_of_b_in_HSE06": "-0.35 -0.36 0.87", "quadrupole_coupling_eQVzz/h_MHz": {"HSE06": -2.49, "DD-PBE0": -2.62, "r²SCAN": -2.17, "PBEsol": -1.95}, "η_in_HSE06": 0.2}, {"nucleus": "²⁹Si", "count": 1, "place_Å": "-0.57 2.34 -3.89", "from_the_nearest_atom_with_the_most_spin_Å": 3.53, "neighbours": "4 O at 1.60 to 1.61 Å", "spin_on_each_atom": {"HSE06": 0.0, "DD-PBE0": 0.0, "r²SCAN": 0.0, "PBEsol": 0.0}, "isotropic_a_MHz": {"HSE06": 1.7, "DD-PBE0": 1.51, "r²SCAN": 2.25, "PBEsol": 2.29}, "axial_b_MHz": {"HSE06": -0.42, "DD-PBE0": -0.4, "r²SCAN": -0.44, "PBEsol": -0.46}, "principal_values_in_HSE06_MHz": [2.17, 2.06, 0.86], "axis_of_b_in_HSE06": "0.54 -0.51 0.67"}], "agreement_between_methods": {"about": "Each is against HSE06. The overlap is 1 − Σ|s − s′|/Σ(|s| + |s′|) over all atoms, and is 1 where their spins are the same. The counts and the mean are over the shells above that have a principal value of 5 MHz or more in HSE06, and the mean is of the changes' sizes, in the principal value whose axis lies nearest to that of HSE06's largest.", "DD-PBE0": {"overlap_of_the_atoms'_spins": 0.96, "shells_with_the_same_sign_of_a": "4 of 4", "same_strongest_shell": true, "mean_change_in_the_largest_principal_value_percent": 13}, "r²SCAN": {"overlap_of_the_atoms'_spins": 0.94, "shells_with_the_same_sign_of_a": "4 of 4", "same_strongest_shell": true, "mean_change_in_the_largest_principal_value_percent": 28}, "PBEsol": {"overlap_of_the_atoms'_spins": 0.83, "shells_with_the_same_sign_of_a": "4 of 4", "same_strongest_shell": true, "mean_change_in_the_largest_principal_value_percent": 44}}, "host_crystal": {"space_group": "P3_221", "primitive_cell_Å": ["4.9192 0.0000 0.0000", "-2.4596 4.2602 0.0000", "0.0000 0.0000 5.4160"], "supercell_matrix": [[-2, 1, 0], [-2, -3, 0], [2, 1, 2]], "nearest_image_Å": 13}, "run_times": ["a rough start in PBEsol or PBEsol+U, an HSE06 relaxation, and the couplings in HSE06 and then in the three other methods, in VASP (144 atoms): 4,116 s on 16 vCPUs (Intel Xeon)."]}